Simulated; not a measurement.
{"formula": "Lu2Hf2O7", "space_group": "C2/m", "property": "Seebeck coefficient against doping and temperature", "of": {"carriers": "electrons"}, "method": {"name": "Boltzmann equation at a constant relaxation time, on HSE06's bands with spin–orbit coupling, as our own script fitted them to its levels and r²SCAN's", "program": "The DFT code and BoltzTraP2 26.3.1", "known_error": "In our only tests with gaps over 1 eV in r²SCAN, on three oxides and TiCoSb, whose gaps reach 2.2 eV, it fell short of all 14 measured coefficients, typically by a third."}, "notes": ["BoltzTraP2 interpolated the bands from 182 k-points that symmetry leaves distinct, and misses further points near the edges by about 1 meV.", "Each mass is that of one parabolic band with as many electrons and the same conductivity or Seebeck coefficient.", "The values without an axis are for grains of all orientations side by side. In so low a symmetry the axes are the conductivity's principal ones, which are found anew at each doping and temperature.", "While one sign of carrier conducts, the coefficient depends on how the relaxation time changes with energy, and not on its length. The second set of values has scattering in proportion to the density of states, which in doped crystals missed measurements by more, nearly always falling short, and sometimes had the wrong sign.", "The highest power factor is sought among the dopings of 10¹⁷ to 10²¹ per cm³ that give the coefficient the carriers' own sign, and leave the Fermi level within 0.5 eV of the gap.", "Doping only moves the Fermi level in the static crystal's bands, which is crude at 10²¹ per cm³. Phonon drag and polarons are left out, and whether the crystal can be so doped or so heated isn't calculated.", "The remaining notes are on the crystal's structure and ground state.", "The gap in r²SCAN is typically 20 to 30% too narrow, by our tests.", "With spin–orbit coupling a gap in r²SCAN is usually too narrow, so it needn't be nearer the real one than the gap without."], "caution": "Some of these results are doubtful; see the notes after them.", "structure": {"cell": {"a": 6.805, "b": 9.298, "c": 5.509, "beta": 100.06}, "sites": [["Lu", "4g", 0, 0.31, 0], ["Hf", "4i", 0.2572, 0, 0.3985], ["O", "2c", 0, 0, 0.5], ["O", "4i", 0.4415, 0, 0.733], ["O", "8j", 0.2315, 0.1759, 0.1989]], "relaxed_in": "r²SCAN", "starting_structure": "a calculated one from the Alexandria database"}, "values": {"net_doping_per_cm3": [1e+18, 1e+19, 1e+20, 1e+21], "seebeck_coefficient_microvolt_per_K": {"300 K": [-394, -204, -63, null], "600 K": [-484, -288, -117, null], "900 K": [-537, -340, -158, null]}, "seebeck_coefficient_with_scattering_by_density_of_states_microvolt_per_K": {"300 K": [-346, -163, -41, null], "600 K": [-436, -243, -82, null], "900 K": [-488, -292, -116, null]}, "seebeck_coefficient_by_axis_microvolt_per_K": {"best conducting": {"300 K": [-395, -204, -64, null], "600 K": [-485, -289, -118, null], "900 K": [-539, -342, -160, null]}, "second": {"300 K": [-394, -204, -63, null], "600 K": [-484, -288, -116, null], "900 K": [-537, -340, -157, null]}, "third": {"300 K": [-393, -203, -63, null], "600 K": [-483, -288, -116, null], "900 K": [-536, -339, -156, null]}}, "conductivity_over_relaxation_time_1e18_per_ohm_m_s": {"300 K": [0.06, 0.6, 5.8, null], "600 K": [0.059, 0.59, 5.7, null], "900 K": [0.058, 0.58, 5.6, null]}, "conductivity_over_relaxation_time_by_axis_1e18_per_ohm_m_s": {"best conducting": {"300 K": [0.064, 0.63, 6.1, null], "600 K": [0.062, 0.62, 6.1, null], "900 K": [0.061, 0.61, 6.0, null]}, "second": {"300 K": [0.059, 0.59, 5.7, null], "600 K": [0.058, 0.58, 5.6, null], "900 K": [0.057, 0.57, 5.5, null]}, "third": {"300 K": [0.058, 0.58, 5.5, null], "600 K": [0.056, 0.56, 5.4, null], "900 K": [0.055, 0.55, 5.3, null]}}, "fermi_level_above_the_conduction_band_bottom_eV": {"300 K": [-0.05, 0.02, 0.16, null], "600 K": [-0.16, -0.04, 0.15, null], "900 K": [-0.29, -0.11, 0.13, null]}, "conductivity_mass_in_electron_masses": {"300 K": [0.47, 0.47, 0.49, null], "600 K": [0.48, 0.48, 0.49, null], "900 K": [0.49, 0.49, 0.5, null]}, "seebeck_mass_in_electron_masses": {"300 K": [0.46, 0.46, 0.47, null], "600 K": [0.46, 0.46, 0.47, null], "900 K": [0.47, 0.47, 0.47, null]}, "highest_power_factor_over_relaxation_time_1e10_W_per_m_K2_s": {"300 K": 2.8, "600 K": 7.9, "900 K": 14}, "doping_at_that_power_factor_per_cm3": {"300 K": 3e+19, "600 K": 8e+19, "900 K": 1e+20}, "seebeck_coefficient_at_that_power_factor_microvolt_per_K": {"300 K": -130, "600 K": -131, "900 K": -135}, "gap_of_these_bands_eV": 5.75}, "ground_state": {"method": "r²SCAN", "program": "dft", "energy_above_hull_meV_per_atom": 129, "magnetic_order": "none"}, "notes_on_the_results": {"notes": ["The bands are r²SCAN's, corrected by a fit to HSE06's own levels at 52 k-points. Near the edges the fit misses a point that is left out of it by about 18 meV, on average.", "The bands have a gap of 5.75 eV, against a gap of 4.49 eV in r²SCAN with spin–orbit coupling.", "Within 0.3 eV of their bottom, the conduction bands have minima at Γ (one valley). Near the valence band's top the fit misses one of HSE06's own levels by 62 meV.", "A null Seebeck coefficient at one doping is where the Fermi level would lie over 0.5 eV beyond the gap, which wasn't calculated.", "The remaining notes are on the crystal's structure and ground state.", "Another structure of this formula, one built by analogy in space group Fd-3m, lies 42 meV per atom below the crystal."]}, "run_times": {"this_property": ["r²SCAN+SOC single point with band energies, 6 runs (11 atoms, 60 k-points): from 7 s (bands at 11 k-points) to 16 s (bands at 10 k-points) on 16 vCPUs, summing to 73 s.", "Gaussian-process model of a hybrid's correction to the bands, 4 runs: 2 to 3 s each on 4 vCPUs (AMD EPYC), summing to 9 s.", "HSE06+SOC single point with band energies, 3 runs (11 atoms, 3×3×3 k-mesh, light settings): from 46 s (bands at 12 k-points) to 55 s (bands at 18 k-points) on 16 vCPUs (AMD EPYC), summing to 2.5 min.", "BoltzTraP2, band interpolation and Boltzmann transport (11 atoms, 9 bands, 182 irreducible k-points): 9 s on 4 vCPUs (AMD EPYC).", "BoltzTraP2, band interpolation and search for valleys (11 atoms, 9 bands, 182 irreducible k-points): 5 s on 4 vCPUs (AMD EPYC).", "Together these used 61 vCPU-minutes."]}}